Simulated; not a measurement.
{"material": "amorphous SiO₂/largely crystalline HfO₂ with an oxide layer of 75% Ga and 25% Te", "family": "dipole layers between amorphous silica and largely crystalline hafnia", "design": {"dopant": "Te", "codopant": "Ga", "share": 75}, "added_cations_1e14_per_cm2": {"Ga": 5.44, "Te": 1.81}, "method": "Learned potentials made this structure. NEP89 quenched the two films, and PET-MAD relaxed them, and then, with every mass set to 25 u, melted the middle of the stack at 5000 K, held it at 3200 K for 4.5 ps, cooled it to 1400 K in 9 ps and then to 100 K, and relaxed it. r²SCAN at 500 eV (PAW, Γ point, dipole correction) then relaxed it for up to 12 steps, towards 0.12 eV/Å. Atoms tagged 0 stayed where the potentials put them, and those tagged 2 moved as one body. The undoped stacks' and crystalline oxides' values were calculated beforehand in the DFT code, with the same PAW files. A threshold shift is the vacuum step of a blank, which is the same stack with a layer of HfO₂, less this stack's.", "check_against_measurements": "This method missed its check: for six elements, differences between mean shifts were 0.32 V off, where 0.25 was allowed and predicting no change gives 0.44. That supports a large change's direction, and not its size. The other quantities are unchecked. No measured shift was compared for Ga. No measured shift was compared for Te.", "limits": "There is no silicon channel, gate metal or fixed charge, and the layer was put at the interface by hand. The potentials have no explicit long-range electrostatics. PET-MAD's energies favour large dipoles more than r²SCAN's do, so it probably exaggerates differences between layers. The slab's free faces can set its gap. The melt's height is fixed by an assumed volume for each oxide, which the added thickness mostly repeats.", "note": "This is one small glass. Its step scatters from glass to glass by 0.6 to 1.2 V, depending on the layer, so only the mean of many is a prediction. A state's shares are as the DFT code divides it among the atoms, and another division would give other shares.", "zero_of_the_shifts": "The blank only adds HfO₂ to HfO₂, which should shift nothing, yet its vacuum step lies 0.26 ± 0.05 V from that of the stack with no layer, for an unknown cause. So the zero of these shifts is unsure by about that much, and those from the blank were mostly more negative than the measured ones. This layer's mean shift is negative from the blank and positive from the stack with no layer, so the calculation doesn't show which way it moves a threshold.", "threshold_shift_of_all_cells_V": {"mean": -0.071, "standard_error": 0.067, "cells": 128, "mean_from_the_stack_with_no_layer": 0.193}, "r2SCAN": {"vacuum_step_hafnia_less_silica_eV": -1.064, "slab_gap_eV": 3.525, "highest_filled_state_shares": {"O": 0.94, "Si": 0.0, "Hf": 0.05, "Ga": 0.0, "Te": 0.0}, "lowest_empty_state_shares": {"O": 0.44, "Si": 0.01, "Hf": 0.1, "Ga": 0.03, "Te": 0.42}, "threshold_shift_V": -0.456, "largest_force_left_eV_per_angstrom": 0.388, "dopants": {"Ga": {"effective_coordination_number": 4.26, "oxygen_bond_angstrom": 1.883, "share_of_its_oxygens_on_Si": 0.26, "share_of_its_oxygens_on_Hf": 0.58}, "Te": {"effective_coordination_number": 3.0, "oxygen_bond_angstrom": 1.879, "share_of_its_oxygens_on_Si": 0.0, "share_of_its_oxygens_on_Hf": 0.67}}, "Si_O_Si_bridges": 45, "oxygens_on_one_Si": 6, "O_O_bonds": 0}, "structure_from_the_learned_potentials": {"cell_angstrom": [10.5, 10.5, 29.0], "elements": "O Si O Si O O O Si O O Si Si O O Si Si O Si O Si O O O O O O Si O O Si Si O Si O O O O O O O O O Si O Si Si Si Si O O O O O O O O Si Si O O O O Si Si O O Si O O O O Si O O Hf O Hf O O O O O O O Hf Hf O Hf O O O O O O O O O O O Hf O Hf O O O Hf Hf O Hf O Hf O O O O Hf O O O O O Hf Hf Hf O Hf O Hf O O O O O Hf Hf O Hf Hf Hf O Hf O Hf O Ga O Ga Ga Te O O O O Ga O Ga O O O Te O O O Ga O", "tags": "100110101110011100010110001110011100100000011001011110001000101100111110121121111111111222122111222222212111222122212121222111112221211222211122111111111111111111111", "positions_angstrom": [[5.082, 0.877, 12.091], [8.084, 5.656, 6.64], [2.458, 1.23, 7.837], [0.263, 1.838, 11.51], [4.181, 6.216, 9.967], [4.621, 7.228, 5.545], [2.6, 3.132, 9.917], [8.967, 0.831, 7.225], [4.137, 7.354, 12.278], [6.065, 8.255, 10.646], [2.414, 3.532, 11.505], [7.81, 8.662, 6.842], [7.625, 8.585, 8.475], [8.586, 6.604, 10.776], [3.234, 6.48, 11.246], [6.697, 9.348, 9.647], [8.011, 5.58, 8.269], [2.859, 3.557, 5.807], [8.404, 7.239, 6.313], [8.182, 6.085, 12.267], [5.014, 1.647, 7.283], [8.957, 6.901, 13.374], [7.536, 9.083, 15.593], [6.356, 9.006, 6.21], [0.539, 3.223, 8.005], [4.599, 8.04, 8.009], [6.259, 1.389, 11.139], [8.933, 4.19, 10.017], [6.576, 6.328, 12.37], [5.016, 5.669, 5.959], [3.93, 6.607, 8.435], [7.205, 0.09, 10.654], [1.24, 7.389, 9.264], [2.835, 5.051, 11.855], [9.648, 1.973, 6.276], [4.716, 5.544, 7.537], [1.034, 0.982, 10.349], [10.43, 6.488, 8.993], [6.643, 5.344, 5.875], [5.637, 10.237, 8.798], [2.336, 6.854, 8.193], [2.965, 3.714, 7.419], [6.07, 1.26, 8.43], [6.988, 2.699, 11.775], [5.736, 7.687, 12.125], [10.417, 3.417, 6.486], [4.815, 8.59, 6.479], [9.981, 9.988, 12.621], [9.85, 0.458, 8.519], [9.883, 9.667, 11.018], [8.488, 9.988, 13.245], [0.808, 3.336, 11.719], [1.865, 7.209, 10.77], [3.967, 4.629, 5.212], [7.546, 1.38, 7.783], [0.984, 8.976, 9.084], [7.181, 9.641, 14.113], [3.644, 0.997, 6.694], [3.87, 9.921, 6.264], [9.304, 4.615, 6.255], [2.97, 2.704, 12.809], [1.226, 3.705, 5.504], [9.042, 5.734, 9.492], [8.393, 3.39, 11.331], [8.76, 9.914, 6.437], [3.258, 1.998, 5.448], [0.175, 10.236, 9.694], [6.133, 8.751, 13.276], [5.783, 2.115, 9.747], [8.541, 4.513, 12.501], [0.212, 0.937, 12.854], [2.073, 2.758, 8.371], [5.391, 6.597, 17.826], [3.449, 8.974, 21.966], [7.908, 5.683, 16.364], [8.74, 7.62, 20.144], [1.696, 7.86, 22.251], [2.096, 9.639, 16.82], [1.528, 7.417, 20.179], [0.578, 4.941, 18.327], [1.534, 7.178, 15.107], [3.147, 4.723, 18.561], [6.95, 1.982, 17.788], [5.194, 2.393, 20.067], [1.56, 8.87, 18.703], [3.907, 6.117, 19.643], [3.249, 7.708, 18.363], [10.447, 10.447, 23.354], [8.696, 4.045, 23.78], [5.195, 4.044, 23.788], [1.843, 4.353, 15.66], [8.698, 1.239, 23.729], [1.699, 9.299, 23.778], [5.399, 7.681, 20.043], [6.226, 5.848, 15.26], [9.119, 0.374, 16.319], [10.446, 8.975, 21.965], [8.696, 9.297, 23.78], [5.196, 6.487, 23.73], [3.448, 5.194, 23.356], [10.444, 1.197, 21.769], [3.449, 10.444, 23.357], [1.694, 6.489, 23.723], [10.024, 9.928, 18.652], [1.693, 1.24, 23.727], [10.423, 1.16, 19.647], [10.208, 6.266, 19.731], [6.37, 0.531, 14.551], [6.947, 10.445, 23.356], [3.449, 3.725, 21.965], [8.695, 2.609, 22.254], [8.718, 2.279, 20.061], [6.943, 3.726, 21.967], [3.448, 1.198, 21.774], [5.197, 9.296, 23.783], [3.508, 1.301, 19.681], [6.941, 6.448, 21.774], [1.61, 2.553, 20.049], [6.944, 8.976, 21.964], [1.701, 0.033, 19.795], [10.446, 6.447, 21.77], [8.695, 7.86, 22.254], [6.945, 5.194, 23.358], [0.629, 5.766, 16.476], [5.609, 4.992, 19.911], [8.925, 8.771, 17.33], [9.51, 7.287, 15.887], [5.012, 8.799, 18.221], [1.7, 4.047, 23.78], [3.448, 6.448, 21.773], [5.2, 1.238, 23.732], [1.343, 1.587, 15.409], [8.698, 6.486, 23.724], [6.99, 3.233, 19.34], [7.076, 6.358, 19.578], [10.448, 3.723, 21.965], [5.197, 7.858, 22.255], [1.698, 2.609, 22.253], [10.448, 5.195, 23.353], [0.16, 7.487, 17.996], [6.723, 0.444, 16.668], [9.569, 4.71, 15.918], [5.196, 2.608, 22.257], [6.945, 1.2, 21.772], [1.825, 3.457, 18.359], [2.924, 1.932, 17.816], [2.662, 8.663, 15.28], [10.345, 7.579, 14.268], [10.081, 1.996, 16.031], [7.196, 4.57, 17.779], [0.174, 2.246, 17.833], [3.303, 10.206, 14.538], [8.557, 5.018, 19.901], [2.489, 3.0, 14.597], [0.456, 9.014, 13.438], [3.116, 0.749, 16.316], [4.274, 10.06, 19.447], [4.828, 10.424, 16.895], [4.308, 7.845, 15.767], [4.594, 6.026, 16.186], [7.976, 7.046, 17.811], [4.007, 2.089, 15.165], [7.055, 9.484, 18.045], [4.573, 0.881, 13.813], [9.222, 2.021, 11.156]]}, "structure_after_r2SCAN": {"cell_angstrom": [10.5, 10.5, 29.0], "elements": "O Si O Si O O O Si O O Si Si O O Si Si O Si O Si O O O O O O Si O O Si Si O Si O O O O O O O O O Si O Si Si Si Si O O O O O O O O Si Si O O O O Si Si O O Si O O O O Si O O Hf O Hf O O O O O O O Hf Hf O Hf O O O O O O O O O O O Hf O Hf O O O Hf Hf O Hf O Hf O O O O Hf O O O O O Hf Hf Hf O Hf O Hf O O O O O Hf Hf O Hf Hf Hf O Hf O Hf O Ga O Ga Ga Te O O O O Ga O Ga O O O Te O O O Ga O", "tags": "100110101110011100010110001110011100100000011001011110001000101100111110121121111111111222122111222222212111222122212121222111112221211222211122111111111111111111111", "positions_angstrom": [[5.246, 0.696, 11.992], [8.084, 5.656, 6.64], [2.458, 1.23, 7.837], [0.359, 1.746, 11.579], [4.199, 6.188, 9.953], [4.621, 7.228, 5.545], [2.581, 3.144, 9.899], [8.967, 0.831, 7.225], [4.216, 7.316, 12.254], [6.125, 8.24, 10.638], [2.518, 3.49, 11.506], [7.81, 8.662, 6.842], [7.625, 8.585, 8.475], [8.721, 6.547, 10.871], [3.268, 6.457, 11.241], [6.72, 9.35, 9.634], [8.011, 5.58, 8.269], [2.859, 3.557, 5.807], [8.404, 7.239, 6.313], [8.292, 6.009, 12.356], [5.014, 1.647, 7.283], [9.054, 6.714, 13.576], [7.696, 8.863, 15.627], [6.356, 9.006, 6.21], [0.539, 3.223, 8.005], [4.599, 8.04, 8.009], [6.371, 1.348, 11.086], [8.962, 4.16, 9.999], [6.677, 6.268, 12.359], [5.016, 5.669, 5.959], [3.93, 6.607, 8.435], [7.329, 0.086, 10.557], [1.245, 7.39, 9.269], [2.855, 5.033, 11.854], [9.648, 1.973, 6.276], [4.716, 5.544, 7.537], [1.092, 0.945, 10.353], [10.43, 6.488, 8.993], [6.643, 5.344, 5.875], [5.637, 10.237, 8.798], [2.336, 6.854, 8.193], [2.965, 3.714, 7.419], [6.07, 1.26, 8.43], [7.078, 2.642, 11.756], [5.825, 7.619, 12.102], [10.417, 3.417, 6.486], [4.815, 8.59, 6.479], [10.186, 9.771, 12.563], [9.85, 0.458, 8.519], [9.928, 9.62, 10.967], [8.757, 9.59, 13.26], [0.952, 3.206, 11.89], [1.901, 7.198, 10.763], [3.967, 4.629, 5.212], [7.546, 1.38, 7.783], [0.984, 8.976, 9.084], [7.433, 9.375, 14.124], [3.644, 0.997, 6.694], [3.87, 9.921, 6.264], [9.304, 4.615, 6.255], [3.285, 2.628, 12.644], [1.226, 3.705, 5.504], [9.054, 5.721, 9.507], [8.478, 3.351, 11.329], [8.76, 9.914, 6.437], [3.258, 1.998, 5.448], [0.198, 10.241, 9.673], [6.277, 8.661, 13.254], [5.816, 2.112, 9.75], [8.644, 4.435, 12.514], [0.304, 0.764, 12.875], [2.073, 2.758, 8.371], [5.914, 6.027, 17.473], [4.476, 8.495, 21.783], [8.457, 5.841, 16.214], [9.773, 7.143, 19.902], [2.723, 7.381, 22.068], [2.709, 9.155, 16.653], [2.595, 6.805, 19.938], [1.355, 4.368, 18.107], [1.848, 6.878, 14.879], [3.932, 4.387, 18.387], [7.844, 2.038, 17.406], [6.225, 1.979, 19.85], [2.445, 8.368, 18.537], [4.8, 5.771, 19.395], [4.313, 7.648, 18.303], [11.474, 9.968, 23.171], [9.723, 3.566, 23.597], [6.222, 3.565, 23.604], [2.417, 3.984, 15.53], [9.725, 0.76, 23.546], [2.726, 8.82, 23.595], [6.393, 7.192, 19.877], [6.878, 5.361, 15.078], [9.802, -0.013, 16.191], [11.473, 8.495, 21.782], [9.722, 8.817, 23.597], [6.223, 6.008, 23.547], [4.475, 4.715, 23.173], [11.471, 0.718, 21.586], [4.476, 9.964, 23.174], [2.72, 6.009, 23.54], [10.963, 9.502, 18.656], [2.72, 0.761, 23.543], [11.43, 0.759, 19.522], [11.209, 5.696, 19.568], [6.828, 0.393, 14.459], [7.974, 9.966, 23.173], [4.476, 3.246, 21.782], [9.722, 2.13, 22.071], [9.694, 1.836, 19.86], [7.97, 3.246, 21.784], [4.475, 0.718, 21.591], [6.224, 8.816, 23.6], [4.599, 0.774, 19.469], [7.968, 5.969, 21.591], [2.591, 2.098, 19.901], [7.971, 8.497, 21.781], [2.799, -0.451, 19.524], [11.473, 5.968, 21.587], [9.722, 7.381, 22.071], [7.972, 4.714, 23.175], [1.266, 5.412, 16.299], [6.531, 4.599, 19.714], [9.594, 8.682, 17.464], [9.936, 7.403, 15.926], [6.207, 8.464, 18.247], [2.726, 3.567, 23.597], [4.475, 5.969, 21.589], [6.227, 0.759, 23.549], [1.893, 1.191, 15.219], [9.725, 6.006, 23.541], [7.985, 2.958, 19.172], [8.062, 5.937, 19.457], [11.475, 3.244, 21.782], [6.224, 7.378, 22.072], [2.725, 2.13, 22.07], [11.474, 4.715, 23.17], [0.985, 6.923, 17.856], [7.312, 0.372, 16.555], [10.067, 4.78, 15.677], [6.223, 2.128, 22.074], [7.972, 0.72, 21.589], [2.714, 3.03, 18.218], [3.752, 1.537, 17.665], [3.211, 8.169, 15.112], [10.64, 7.412, 14.221], [10.718, 1.633, 15.982], [8.256, 4.635, 17.762], [1.014, 1.728, 17.679], [3.928, 9.761, 14.52], [9.529, 4.535, 19.856], [2.966, 2.629, 14.449], [0.734, 8.74, 13.192], [3.743, 0.301, 16.222], [5.675, 9.692, 19.609], [5.495, 10.187, 17.004], [4.63, 7.001, 15.292], [5.19, 5.328, 15.908], [8.124, 7.247, 17.777], [4.474, 1.734, 15.014], [7.967, 9.737, 18.056], [5.043, 0.516, 13.742], [9.339, 1.999, 11.193]]}, "run_times": ["melt and quench of 2 cells with the learned potential PET-MAD, 64 runs (165 atoms): 2,039 to 6,008 s each on 4 vCPUs (AMD EPYC, Intel Xeon).", "r²SCAN relaxation, 128 runs (165 atoms): 120 to 684 s each on 16 vCPUs (AMD EPYC, Intel Xeon).", "HSE06 single point, 4 runs (165 atoms): 611 to 783 s each on 16 vCPUs (AMD EPYC)."]}